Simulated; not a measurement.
{"formula": "C21H15BrO", "space_group": "Cc", "property": "Bader charges", "method": {"name": "r²SCAN+rVV10, with Bader's analysis of the density", "program": "our DFT code", "known_error": "In our tests on over 100 crystals, our DFT code's and VASP's mean charges of an element differed by 0.01 e in the median, and by about 0.3 e at most, in perchlorates, where our DFT code's match a calculation with all the electrons."}, "notes": ["Sites are numbered by element in the order of the structure's list, and are given only where an element's atoms differ by 0.05 e or more.", "A Bader charge is not an oxidation state: in a salt it's usually smaller, and in an alloy it also counts how the atoms share the space.", "Our own script averages the atoms' charges, and gives any maximum of the density on a bond between two like atoms of a non-metal or metalloid to those atoms.", "The remaining notes are on the crystal's structure and ground state.", "In a crystal of molecules, the gap in r²SCAN+rVV10 was typically 35 to 45% narrower than by G₀W₀ in our tests."], "structure": {"cell": {"a": 36.859, "b": 6.976, "c": 5.92, "beta": 92.23}, "sites": [["C", "4a", 0, 0.1622, 0], ["C", "4a", 0.014, 0.3363, 0.5915], ["C", "4a", 0.0351, 0.1666, 0.9233], ["C", "4a", 0.043, 0.2515, 0.716], ["C", "4a", 0.0802, 0.2521, 0.6312], ["C", "4a", 0.0872, 0.3245, 0.4163], ["C", "4a", 0.11, 0.1805, 0.7608], ["C", "4a", 0.122, 0.3277, 0.3369], ["C", "4a", 0.1448, 0.1846, 0.6823], ["C", "4a", 0.1517, 0.2585, 0.4675], ["C", "4a", 0.1872, 0.2594, 0.3714], ["C", "4a", 0.2192, 0.2161, 0.4762], ["C", "4a", 0.2525, 0.2143, 0.347], ["C", "4a", 0.288, 0.2291, 0.4743], ["C", "4a", 0.2907, 0.3067, 0.6916], ["C", "4a", 0.3195, 0.1733, 0.3682], ["C", "4a", 0.3244, 0.331, 0.8009], ["C", "4a", 0.3534, 0.1936, 0.4764], ["C", "4a", 0.3552, 0.2732, 0.6921], ["C", "4a", 0.4716, 0.2565, 0.3716], ["C", "4a", 0.479, 0.1674, 0.1686], ["H", "4a", 0.0185, 0.4078, 0.4328], ["H", "4a", 0.0565, 0.1003, 0.0265], ["H", "4a", 0.0653, 0.3791, 0.3077], ["H", "4a", 0.1062, 0.12, 0.9265], ["H", "4a", 0.1265, 0.3853, 0.1701], ["H", "4a", 0.1669, 0.1269, 0.7878], ["H", "4a", 0.1878, 0.2987, 0.1934], ["H", "4a", 0.2213, 0.1817, 0.6548], ["H", "4a", 0.2668, 0.3505, 0.7785], ["H", "4a", 0.3171, 0.1126, 0.1998], ["H", "4a", 0.3265, 0.393, 0.9683], ["H", "4a", 0.3777, 0.1483, 0.3949], ["H", "4a", 0.4442, 0.2614, 0.431], ["H", "4a", 0.4575, 0.0978, 0.0693], ["H", "4a", 0.4949, 0.406, 0.6601], ["O", "4a", 0.2516, 0.2033, 0.1394], ["Br", "4a", 0.401, 0.3013, 0.8467]], "relaxed_in": "r²SCAN+rVV10", "starting_structure": "a measured one from the Crystallography Open Database"}, "values": {"mean_charges_e": {"C": 0.01, "H": 0.07, "O": -1.19, "Br": -0.09}, "charges_of_unlike_sites_e": {"C1": -0.04, "C2": -0.05, "C3": -0.05, "C4": -0.02, "C5": -0.02, "C6": -0.04, "C7": -0.04, "C8": -0.05, "C9": -0.04, "C10": -0.01, "C11": -0.05, "C12": -0.05, "C13": 1.01, "C14": -0.02, "C15": -0.02, "C16": -0.03, "C17": 0.01, "C18": 0.01, "C19": -0.13, "C20": -0.05, "C21": -0.04}, "mean_basin_volumes_Å3": {"C": 10.7, "H": 6.2, "O": 19.1, "Br": 38.9}}, "ground_state": {"method": "r²SCAN+rVV10", "program": "our DFT code", "energy_above_hull_meV_per_atom": 193, "magnetic_order": "none"}, "notes_on_the_results": {"notes": ["The remaining notes are on the crystal's structure and ground state.", "Its volume ends 9% smaller than in the measured structure from which it began. The calculation leaves out thermal and zero-point expansion."]}, "run_times": {"this_property": ["Our DFT code, r²SCAN+rVV10 single point with Bader charges (76 atoms, 63 k-points): 38 s on 16 vCPUs (AMD EPYC)."]}}